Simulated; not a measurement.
{"formula": "Ge4Te9", "space_group": "Pca2_1", "property": "relaxed structure and formation energy", "method": {"name": "r²SCAN+rVV10", "program": "dft", "known_error": "On layered crystals in our tests, it missed measured formation enthalpies by 0.08 eV per atom and volumes by 1.9% on average. Its competing phases and elements may have used any of our builds. Put on one zero, their energies agreed within 0.13 meV per atom in nine of ten, but about one magnetic run in fifty ended in another state."}, "notes": ["A learned potential took the relaxation's first steps, and DFT finished it. No distortion of lower symmetry was looked for, except any that an order of spins or orbitals brings, so the crystal may be unstable against one.", "The values with spin–orbit coupling rest on a further run, with no atom moved. All the others leave it out.", "The hull is built from a list of measured and predicted phases of these elements, in the same method. Most of those were relaxed by a learned potential and then loosely by DFT, which in a few left the potential's cell as it was.", "A label such as Ge1 counts that element's sites, in the structure's order.", "The formation energy is relative to diamond Ge and trigonal Te.", "Our list of phases has no other structure of this formula, so none was compared.", "Without spin–orbit coupling, a narrow gap in r²SCAN+rVV10 of a compound of Sb, Te, Hg or Tl can be too wide as well as too narrow."], "values": {"formation_energy_eV_per_atom": -0.018, "energy_above_hull_meV_per_atom": 24, "cohesive_energy_eV_per_atom": 3.0, "band_gap_eV": 0.73, "gap_is_direct": true, "least_direct_gap_eV": 0.73, "density_g_per_cm3": 5.13, "volume_Å3_per_atom": 35.81, "magnetic_order": "none", "formation_energy_with_spin_orbit_eV_per_atom": -0.017, "band_gap_with_spin_orbit_eV": 0.64, "least_direct_gap_with_spin_orbit_eV": 0.64, "dimensions_of_bonding": 2, "is_polar": true, "nearest_neighbours_Å": {"Ge–Te": 2.57}, "neighbours": {"Ge1, Ge2, Ge3 and Ge4": "4 Te at 2.57 to 2.62 Å [GeTe₄, with angles of 90 to 118°]", "Te1 and Te4": "1 Ge at 2.60 to 2.62 Å and 1 Te at 2.77 Å (Ge–Te–Te 88°)", "Te2, Te3, Te5, Te6, Te7, Te8 and Te9": "2 Ge at 2.57 to 2.62 Å (94 to 101° apart)"}, "shortest_distances_of_other_pairs_Å": {"Ge–Ge": 3.78}, "lowest_mixture_of_other_formulas": [{"formula": "GeTe", "space_group": "R-3m", "share_of_atoms": 0.615, "formation_energy_eV_per_atom": -0.069, "structure_is_from": "Alexandria"}, {"formula": "Te", "share_of_atoms": 0.385}], "energy_above_that_mixture_meV_per_atom": 24}, "structure": {"cell": {"a": 19.344, "b": 7.645, "c": 12.59}, "sites": [["Ge", "4a", 0.0433, 0.1729, -0.0039], ["Ge", "4a", 0.1449, 0.6831, 0.5], ["Ge", "4a", 0.1677, 0.809, 0.0788], ["Ge", "4a", 0.2274, 0.3057, 0.0571], ["Te", "4a", 0.012, 0.3354, 0.1727], ["Te", "4a", 0.041, 0.8341, 0.0175], ["Te", "4a", 0.0531, 0.7675, 0.3571], ["Te", "4a", 0.1121, 0.8465, 0.674], ["Te", "4a", 0.1485, 0.2935, 0.8908], ["Te", "4a", 0.1413, 0.3435, 0.5265], ["Te", "4a", 0.1751, 0.5269, 0.1933], ["Te", "4a", 0.2165, 0.0565, 0.1977], ["Te", "4a", 0.2396, 0.7687, 0.9091]], "relaxed_in": "r²SCAN+rVV10", "before_relaxation": {"source": "a guess, made by putting other elements into another crystal's structure, and relaxing or resizing it with learned potentials", "space_group": "Pca2_1", "cell": {"a": 19.573, "b": 7.701, "c": 13.411}, "sites": [["Ge", "4a", 0.04, 0.1784, 0], ["Ge", "4a", 0.1487, 0.681, 0.4972], ["Ge", "4a", 0.1689, 0.8142, 0.0754], ["Ge", "4a", 0.2242, 0.3101, 0.063], ["Te", "4a", 0.0078, 0.3462, 0.1637], ["Te", "4a", 0.041, 0.8427, 0.0292], ["Te", "4a", 0.0544, 0.7609, 0.3675], ["Te", "4a", 0.1148, 0.8301, 0.6656], ["Te", "4a", 0.1468, 0.2923, 0.9069], ["Te", "4a", 0.1487, 0.3427, 0.5129], ["Te", "4a", 0.1773, 0.5393, 0.1888], ["Te", "4a", 0.2174, 0.0553, 0.1908], ["Te", "4a", 0.2395, 0.7855, 0.9139]]}}, "notes_on_the_results": {"notes": ["Through their 4 Te, Ge1 and Ge2 each share corners with 3 Ge (Ge–Te–Ge 94 to 97°). Through their 4 Te, Ge3 and Ge4 each share corners with 4 Ge (Ge–Te–Ge 94 to 101°).", "The strongest bonds, judged by their lengths, form layers, and the shortest contact between those is Te–Te at 3.56 Å.", "The relaxed crystal is itself among the listed phases, one built by analogy with a form of Ge₄Se₉.", "No moments survive from a start with parallel spins.", "The band gap is direct, at Γ."]}, "run_times": {"relaxation_and_ground_state": ["The learned potential PET-MAD, first guess at the structure, which DFT may not use (52 atoms): 12 s on 4 vCPUs (AMD EPYC).", "r²SCAN+rVV10 single point, 2 runs (52 atoms): 40 s (6 k-points, spin-polarised) and 56 s (8 k-points) on 16 vCPUs.", "r²SCAN+rVV10 relaxation, 2 runs (52 atoms): 52 s (24 k-points, 2 steps) and 92 s (12 k-points, 12 steps) on 16 vCPUs (AMD EPYC).", "r²SCAN+rVV10 single point with band energies, 2 runs (52 atoms, 12 k-points): 41 s (bands at 4 k-points) and 1.8 min (bands at 39 k-points) on 16 vCPUs (AMD EPYC).", "r²SCAN+rVV10+SOC single point with band energies (52 atoms, 8 k-points, bands at 13 k-points): 9.7 min on 16 vCPUs (Intel Xeon).", "Together these used 4.3 vCPU-hours."]}}